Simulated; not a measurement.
{"formula": "Rh4Ge3Si", "space_group": "Pm", "property": "optical response and colour of a metal", "method": {"name": "r²SCAN", "program": "dft", "known_error": "In our tests on 21 metals, its reflectance near 633 nm missed the measured one by 4 percentage points in the median, but by 19 to 28 in copper, TiN and AuAl₂, and in an earlier test by 38 in VN."}, "notes": ["The spectrum is that of independent particles, without local fields or spin–orbit coupling. The free electrons' damping isn't calculated, but taken as 0.1 eV. The transitions between bands are smeared by 0.1 eV, and their lifetimes, which would smooth peaks and dips, are left out.", "A reflectance is a flat surface's at normal incidence, and the colour is that of its mirror reflection in daylight. They and ε are means over polarisations. The film is free-standing and has that mean ε, and the sunlight is AM1.5G. The sphere is far smaller than the wavelength, and a value for a range is a mean over photon energy.", "The lowest plasmon is taken as the first energy at which ε₁ rises through zero with an ε₂ under 2, or under 5 if that zero is sharp. The strongest peak of energy loss can lie far higher. Over 8 eV ε₁ often grazes zero, so the plasmon can be many eV wide, and another zero could have counted. Its energy hasn't been tested against measurement."], "structure": {"cell": {"a": 5.638, "b": 3.245, "c": 6.436, "beta": 89.89}, "sites": [["Rh", "1a", 0, 0, 0], ["Rh", "1a", 0.4904, 0, 0.0902], ["Rh", "1b", 0.0046, 0.5, 0.583], ["Rh", "1b", 0.4986, 0.5, 0.4854], ["Ge", "1a", 0.3092, 0, 0.7262], ["Ge", "1a", 0.811, 0, 0.3508], ["Ge", "1b", 0.6908, 0.5, 0.8515], ["Si", "1b", 0.19, 0.5, 0.226]], "relaxed_in": "r²SCAN", "starting_structure": "a calculated one from the Open Quantum Materials Database"}, "values": {"unscreened_plasma_energy_of_free_electrons_eV": 3.47, "least_unscreened_plasma_energy_over_polarisations_eV": 1.92, "polarisation_of_plasmon_and_onset": "in the direction in which the crystal conducts best", "lowest_plasmon_eV": 20.57, "interband_onset_eV": null, "reflectance_percent": {"450 nm": 49, "550 nm": 50, "633 nm": 47, "650 nm": 47}, "permittivity_at_633_nm": {"ε1": 17, "ε2": 18}, "interband_ε2": {"0.5 eV": 20, "0.75 eV": 9.0, "1 eV": 8.0, "1.25 eV": 9.1, "1.5 eV": 10, "2 eV": 18, "3 eV": 16, "5 eV": 12}, "colour_CIELAB": {"L*": 76, "a*": -3, "b*": 0, "C*": 3}, "sunlight_absorbed_by_an_opaque_piece_percent": 53, "daylight_through_a_10_nm_film_percent": 20, "width_of_hyperbolic_range_eV": 0.3, "absorption_of_a_small_sphere_in_water_um2_per_um3": {"400 to 700 nm": 10, "700 to 1350 nm": 4.7}, "mean_interband_ε2_from_800_to_2500_nm": 10}, "ground_state": {"method": "r²SCAN", "program": "dft", "energy_above_hull_meV_per_atom": 10, "magnetic_order": "none"}, "notes_on_the_results": {"notes": ["The DFT code found the electrons' ground state again for the spectrum, with its own PAW datasets, at the structure that an earlier build had relaxed. The spectrum's ε₁ includes, at each photon energy, the part from the empty bands above those that are summed, and from the atoms' cores where their datasets allow that.", "The free electrons' plasma energy is 3.47 eV (4.9 along b, 2.8 along c and 1.9 along a). The plasmon is given for light polarised in the direction in which the crystal conducts best. That polarisation's ε₁ first rises through zero at 1.22 eV, but with an ε₂ of 9.5 that is too damped to count as a plasmon. The lowest zero that is sharp, or has little loss, is the plasmon at 20.57 eV.", "Up to 8 eV, the mean ε₂ of the transitions between bands has a local peak of 22 at 2.3 eV. For light polarised in the direction in which the crystal conducts best, the ε₂ of the transitions between bands is already over 1 at 0.3 eV, the lowest energy that is looked at, so no onset is given. A clear window, in which it stays under 1 just above the plasmon, is looked for only where the plasmon lies under 5 eV.", "At 633 nm, depending on the polarisation, the reflectance runs from 44 to 53%, a contrast of 9 points.", "Between 0.5 and 5 eV, a small sphere of it in water absorbs with its most prominent peak at 1.14 eV, where its cross-section for each volume is 6.0 μm² per μm³ and ε is −2.8 + 9.2i for the polarisation that absorbs most. By 5 eV that cross-section has risen further, to 35. The sphere's plasmon needs ε₁ near −3.5 and a small ε₂.", "From 0.72 eV to 1.02 eV the crystal is hyperbolic: ε₁ is negative for one polarisation and positive for another, and in both larger in size than ε₂. The loss matters least at 0.87 eV, where ε is −21 + 11i along b and 12 + 6.1i at 21° from a. Its lower end is set by the positive ε₁, and just beyond it ε is 6.7 + 7.1i nearly perpendicular to the bc plane. Its upper end is set by the negative ε₁, and just beyond it ε is −8.3 + 8.8i along b."]}, "run_times": {"this_property": ["r²SCAN single point with independent-particle optics (8 atoms, 500 k-points, 59 empty bands, k·p interpolation between the k-points): 42 s on 16 vCPUs (Intel Xeon)."]}}